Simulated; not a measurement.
{"formula": "BiTeI", "space_group": "P3m1", "property": "the electronic and static permittivities, Born charges and optical vibrations at Γ", "method": {"name": "the dielectric response, starting from the crystal as relaxed in PBEsol", "program": "our DFT code", "run_in": "PBEsol", "as_run": ["Our DFT code calculated the response to a field and the vibrations at Γ by perturbation theory in PBEsol, for the relaxed crystal. The k-mesh may be coarse for the vibrations. It wasn't refined further, since a small error in their forces would change the static permittivity by under 4%."], "by_quantity": ["birefringence: PBEsol, of the electrons alone, at long wavelengths; in size", "refractive index: PBEsol, of the electrons alone, at long wavelengths"], "in_general": "Perturbation theory gives the electronic permittivity and, except in most magnets, the Born charges. Where it can't take the ground state's functional, another stands in. Harmonic vibrations give the ions' part. Against measurements, r²SCAN's electronic permittivity was typically 5% off (HSE06's 2%), at worst 31% high or 66% low, and the top frequency 3%. Across 120 crystals, r²SCAN's static permittivity was typically 4% off below 20, and 21% above. Our DFT code gives the electrons' response and force constants. A repeat uses VASP. Our own scripts take slopes where runs give only forces or Berry phases, impose symmetry and sum rules, find the modes, and apply Gonze and Lee's formulas.", "caveats": ["It is sometimes given in P3, a subgroup of this structure's P3m1."]}, "caution": "Some of these results are doubtful; see the notes after them.", "structure": {"cell": {"a": 4.336, "c": 6.879}, "sites": [["Bi", "1a", 0, 0, 0], ["Te", "1b", "1/3", "2/3", 0.2478], ["I", "1c", "2/3", "1/3", 0.6977]], "relaxed_in": "PBEsol", "starting_structure": "a calculated one from the Materials Project"}, "values": {"electronic_permittivity": 12.61, "static_permittivity": 26.6, "refractive_index": 3.552, "birefringence": 0.747, "lowest_optical_vibration_at_Γ_in_cm⁻¹": 64, "highest_vibration_at_Γ_without_the_longitudinal_shift_in_cm⁻¹": 150, "highest_vibration_at_Γ_with_the_longitudinal_shift_in_cm⁻¹": 152}, "notes_on_the_results": {"notes": ["Our DFT code calculated the response to a field and the vibrations at Γ by perturbation theory in PBEsol, for the relaxed crystal. The k-mesh may be coarse for the vibrations. It wasn't refined further, since a small error in their forces would change the static permittivity by under 4%.", "Electronic permittivity ε∞, with the ions held: 14.31 in the plane of a and b and 9.22 along c, with a mean of 12.61. Well below the gap and above the vibrations, the mean gives a refractive index of 3.552, and the birefringence is 0.747, with the lower index for a field along c. In PBEsol, whose gaps are usually too narrow, the least direct gap is only 1.15 eV, and spin–orbit coupling is left out, so the index and the figures that follow from it may be far off.", "Born charges in e, as means over directions: Bi +4.21 (principal values +1.75, +5.44 and +5.44), Te −1.79 (principal values −2.69, −2.69 and +0.01), I −2.42 (principal values −2.75, −2.75 and −1.75). For a shift and a field along c they are +1.75, +0.01 and −1.75.", "Static permittivity, with the ions free and the cell held: 34.5 in the plane of a and b and 10.7 along c, with a mean of 26.6. Of the 13.9 that the ions add to the mean, 10.8 comes from the vibration at 64 cm⁻¹ (kinetic energy 67% I and 32% Bi) and 2.69 from that at 108 cm⁻¹ (71% Te and 23% Bi). The polar vibrations' mean frequency, weighted by what each adds and taken over inverse squares, is 69 cm⁻¹.", "Optical vibrations at Γ, without the longitudinal shift, in cm⁻¹: 64* (×2), 96*, 108* (×2), 150*. Those marked * are infrared-active. The lowest one's kinetic energy is 67% I and 32% Bi, and the highest one's 51% Te and 47% Bi. With the field that a long polar wave brings, the highest frequency in any direction is 152 cm⁻¹."], "on_the_method": {"caveats": ["In PBEsol, whose gaps are usually too narrow, the least direct gap is only 1.15 eV, and spin–orbit coupling is left out, so the index and the figures that follow from it may be far off."]}}, "run_times": {"this_calculation": ["Our DFT code, PBEsol DFPT Γ-point phonons, permittivity and Born charges with their ground state (3 atoms, 240 k-points, 288-point k-mesh for the field's response in a reduced basis): 3.5 min on 4 vCPUs (Intel Xeon)."]}}